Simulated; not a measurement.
{"formula": "AgZnAl2", "space_group": "C2/m", "property": "electric field gradients and quadrupole couplings", "method": {"name": "r²SCAN", "program": "dft", "known_error": "In our tests on 74 crystals, 83 quadrupole couplings of various elements lay typically 10% from the measured ones, and within 25% four times in five, though small ones can be far off."}, "notes": ["The gradients are for atoms at rest. Vzz is the tensor's principal value of largest size. A coupling is the size of eQVzz/h, for the isotope's tabulated quadrupole moment Q (Stone, IAEA, INDC(NDS)-0833, 2021)."], "caution": "Some of these results are doubtful; see the notes after them.", "structure": {"cell": {"a": 8.842, "b": 2.938, "c": 4.996, "beta": 100.69}, "sites": [["Ag", "2a", 0, 0, 0], ["Zn", "2d", 0, 0.5, 0.5], ["Al", "4i", 0.2484, 0, 0.7453]], "relaxed_in": "r²SCAN", "starting_structure": "a calculated one from the Alexandria database"}, "values": {"sites": {"Ag": {"Vzz_1e21_V_per_m2": -5.07, "asymmetry": 0.14}, "Zn": {"Vzz_1e21_V_per_m2": -3.71, "asymmetry": 0.14, "isotope": "67Zn", "quadrupole_coupling_size_MHz": 10.9, "highest_NQR_line_MHz": 3.27}, "Al": {"Vzz_1e21_V_per_m2": -0.83, "asymmetry": 0.42, "Vzz_axis": "along a", "isotope": "27Al", "quadrupole_coupling_size_MHz": 2.96, "highest_NQR_line_MHz": 0.86}}}, "ground_state": {"method": "r²SCAN", "program": "dft", "energy_above_hull_meV_per_atom": 43, "magnetic_order": "none"}, "notes_on_the_results": {"notes": ["By Löwdin's projections, Al's p orbital along the axis of Vzz holds 1.04 electrons, and the two across it 0.76 each on average. These counts move charge from anions to cations, so they compare only between sites with like neighbours, and to about 0.03 electron. In our tests such counts followed large changes of a gradient, but not always those of about 10%.", "At Ag and Zn, a coarser mesh of k-points may change the gradient by up to a quarter, or by 0.04 × 10²¹ V/m² where it is small.", "The remaining notes are on the crystal's structure and ground state.", "Another structure of this formula, one from Alexandria in space group R-3m, lies 13 meV per atom below the crystal."]}, "run_times": {"this_property": ["r²SCAN single point with electric field gradients, 2 runs (4 atoms): 7 s (6,272 k-points) and 33 s (17,000 k-points) on 16 vCPUs.", "r²SCAN single point (4 atoms, 3,456 k-points): 6 s on 16 vCPUs (AMD EPYC).", "Together these used 12 vCPU-minutes."]}}